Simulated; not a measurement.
{"formula": "Sc3Zr", "space_group": "P6_3/mmc", "property": "Bader charges", "method": {"name": "r²SCAN, with Bader's analysis of the density", "program": "our DFT code", "known_error": "In our tests on over 100 crystals, our DFT code's and VASP's mean charges of an element differed by 0.01 e in the median, and by about 0.3 e at most, in perchlorates, where our DFT code's match a calculation with all the electrons."}, "notes": ["A Bader charge is not an oxidation state: in a salt it's usually smaller, and in an alloy it also counts how the atoms share the space.", "Our own script averages the atoms' charges, and gives any maximum of the density on a bond between two like atoms of a non-metal or metalloid to those atoms.", "Electrons between the atoms, as in an electride, count as an atom's unless the density has a maximum there.", "The remaining notes are on the crystal's structure and ground state.", "r²SCAN can give a metal moments that are too large, or that the real one lacks, and can choose the wrong order."], "structure": {"cell": {"a": 6.57, "c": 5.198}, "sites": [["Sc", "6h", 0.8327, 0.6654, 0.25], ["Zr", "2c", "1/3", "2/3", 0.25]], "relaxed_in": "r²SCAN", "starting_structure": "a calculated one from the Alexandria database"}, "values": {"mean_charges_e": {"Sc": 0.81, "Zr": -2.43}, "mean_basin_volumes_Å3": {"Sc": 17.5, "Zr": 44.7}}, "ground_state": {"method": "r²SCAN", "program": "our DFT code", "energy_above_hull_meV_per_atom": 36, "magnetic_order": "ferromagnetic"}, "notes_on_the_results": {"notes": ["The remaining notes are on the crystal's structure and ground state.", "Another structure of this formula, one from OQMD in space group Pmmn, lies 7 meV per atom below the crystal."]}, "run_times": {"this_property": ["Our DFT code, r²SCAN single point with Bader charges (8 atoms, 640 k-points, spin-polarised): 2.0 min on 4 vCPUs (Intel Xeon)."]}}